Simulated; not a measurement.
{"formula": "K2SmPuTe4", "space_group": "P2/m", "property": "band gap", "method": {"name": "HSE06, without phonons or spin–orbit coupling", "program": "our DFT code", "known_error": "We have no test on such magnets, and in our tests on four magnetic dioxides of actinides HSE06 missed the measured gap by 0.3 eV on average."}, "notes": ["Whether the gap is direct is judged in the zone of the magnetic cell, which is twice as large as the crystal's primitive cell and folds its bands.", "Real 4f levels can lie within the gap, and absorb light below it.", "HSE06 with spin–orbit coupling isn't set up here for magnets.", "Spin–orbit coupling, which is left out, splits a partly filled f shell, and may change this gap markedly.", "The remaining notes are on the crystal's structure and ground state.", "Sm is calculated as trivalent, with its 4f electrons held in the core, so their moment and levels are left out. Its PAW file is pslibrary's, regenerated with an added f projector that was set by agreement with VASP.", "Sm's empty 4f level may really lie below the conduction band, and narrow the gap.", "A partly filled 5f shell has several states in r²SCAN, and a calculation can end in one that is up to 0.1 eV per atom above the lowest, with another gap and another ranking of the magnetic orders.", "The ground state's values with spin–orbit coupling are our DFT code's without it, plus the changes that VASP finds in r²SCAN, since our DFT code can't add it with our PAW files that hold 4f electrons in the core.", "r²SCAN+rVV10 can choose the wrong magnetic order, or give one to a crystal that really has none."], "caution": "The crystal's structure or ground state is in some doubt; see the notes after the results.", "values": {"band_gap_eV": 1.88, "gap_type": "direct", "least_direct_gap_eV": 1.88, "band_gap_with_spin_orbit_eV": null}, "structure": {"cell": {"a": 7.92, "b": 4.547, "c": 8.484, "beta": 108.04}, "sites": [["K", "1a", 0, 0, 0], ["K", "1e", 0.5, 0.5, 0], ["Sm", "1f", 0, 0.5, 0.5], ["Pu", "1g", 0.5, 0, 0.5], ["Te", "2m", 0.237, 0, 0.7154], ["Te", "2n", 0.2604, 0.5, 0.2852]], "relaxed_in": "r²SCAN+rVV10", "starting_structure": "a calculated one from the Alexandria database"}, "ground_state": {"method": "r²SCAN+rVV10", "program": "our DFT code", "energy_above_hull_meV_per_atom": 0, "band_gap_eV": 0.79, "band_gap_with_spin_orbit_eV": 0.7, "magnetic_order_without_4f_moments": "antiferromagnetic"}, "notes_on_the_results": {"notes": ["The remaining notes are on the crystal's structure and ground state.", "The ground state's moments on plutonium are the spins alone, without the orbital moments that spin–orbit coupling brings. The real moments on plutonium, and their order, may be quite different, or they may vanish."]}, "run_times": {"this_property": ["Our DFT code, HSE06 single point with band energies (16 atoms, 16 k-points, bands at 6 k-points, spin-polarised): 25 min on 16 vCPUs (Intel Xeon).", "Our DFT code, HSE06 single point with band energies (16 atoms, 16 k-points, bands at 6 k-points, spin-polarised): 14 min on 32 vCPUs (Intel Xeon).", "Our DFT code, PBEsol+U single point, 2 runs (16 atoms, 6 k-points, spin-polarised): 34 s to 2.0 min each on 4 vCPUs (Intel Xeon).", "Our DFT code, PBEsol+U search for the lowest filling of the orbitals (16 atoms, 6 k-points, spin-polarised, light settings): 5.1 min on 4 vCPUs (Intel Xeon).", "Together these used 14 vCPU-hours."]}}